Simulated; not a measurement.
{"formula": "SrAg2CuCl6", "space_group": "P1", "property": "relaxed structure and formation energy", "method": {"name": "r²SCAN+rVV10", "program": "dft"}, "notes": ["The hull is built from a list of measured and predicted phases of these elements, in the same method. Most of those were relaxed by a learned potential and then loosely by DFT, which in a few left the potential's cell as it was.", "In our tests the cohesive energies of 22 transition metals missed by 0.4 eV per atom on average, and a compound carries its elements' errors in proportion.", "A label such as Ag1 counts that element's sites, in the structure's order.", "Our list of phases has no other structure of this formula, so none was compared.", "r²SCAN binds monovalent Cu in halides too weakly against divalent Cu and the metal, by 0.3 to 0.5 eV for each Cu atom in our tests against measurement. So it makes the real CuCl, CuBr and CuI unstable, and halides with less Cu too stable.", "Its gap is called direct or indirect in the zone of the magnetic cell, which is twice as large as the crystal's primitive cell and folds its bands.", "Without a U, the gap in r²SCAN+rVV10 of a compound with moments on an open d shell can be several times too narrow.", "r²SCAN+rVV10 can choose the wrong magnetic order, or give one to a crystal that really has none."], "values": {"formation_energy_eV_per_atom": -1.313, "energy_above_hull_meV_per_atom": 77, "cohesive_energy_eV_per_atom": 3.34, "band_gap_eV": 0.49, "gap_is_direct": false, "least_direct_gap_eV": 0.5, "density_g_per_cm3": 3.99, "volume_Å3_per_atom": 24.11, "magnetic_order": "antiferromagnetic", "kind_of_order_is_decided_in_this_method": true, "net_moment_μB_per_formula_unit": 0.0, "dimensions_of_bonding": 3, "is_polar": true, "nearest_neighbours_Å": {"Cu–Cl": 2.31, "Ag–Cl": 2.57, "Sr–Cl": 2.82}, "neighbours": {"Ag1": "6 Cl (4 at 2.57 to 2.66 and 2 at 3.02 to 3.34 Å) [AgCl₆ octahedron, uneven bonds, angles 70 to 112°]", "Ag2": "6 Cl at 2.60 to 3.07 Å [AgCl₆ octahedron, uneven bonds, angles 64 to 110°]", "Sr": "6 Cl at 2.82 to 2.93 Å [SrCl₆ octahedron, angles 82 to 102°]", "Cu": "6 Cl (4 at 2.31 to 2.34 and 2 at 2.71 to 2.87 Å) [CuCl₆ octahedron, uneven bonds, angles 85 to 94°]", "Cl1, Cl2, Cl3 and Cl4": "1 Cu at 2.31 to 2.34 Å, 2 Ag (1 at 2.57 to 2.66 and 1 at 3.02 to 3.34 Å) and 1 Sr at 2.87 to 2.93 Å", "Cl5 and Cl6": "2 Ag at 2.57 to 2.76 Å, 1 Cu at 2.71 to 2.87 Å and 1 Sr at 2.82 to 2.86 Å"}, "shortest_distances_of_other_pairs_Å": {"Ag–Sr": 3.69, "Ag–Cu": 3.71}, "lowest_mixture_of_other_formulas": [{"formula": "AgCl", "space_group": "Fm-3m", "share_of_atoms": 0.4, "formation_energy_eV_per_atom": -0.673, "structure_is_from": "the Materials Project"}, {"formula": "CuCl2", "space_group": "C2/m", "share_of_atoms": 0.3, "formation_energy_eV_per_atom": -0.804, "structure_is_from": "the Materials Project"}, {"formula": "SrCl2", "space_group": "Pnma", "share_of_atoms": 0.3, "formation_energy_eV_per_atom": -2.932, "structure_is_by_analogy": true}], "energy_above_that_mixture_meV_per_atom": 77}, "structure": {"cell": {"a": 6.675, "b": 6.625, "c": 6.908, "alpha": 116.06, "beta": 90.53, "gamma": 115.12}, "sites": [["Ag", "1a", 0, 0, 0], ["Ag", "1a", 0.5017, 0.9868, 0.5261], ["Sr", "1a", 0.7977, 0.568, 0.394], ["Cu", "1a", 0.3087, 0.585, 0.9131], ["Cl", "1a", 0.1002, 0.7494, 0.145], ["Cl", "1a", 0.2181, 0.7203, 0.6836], ["Cl", "1a", 0.3746, 0.4479, 0.1516], ["Cl", "1a", 0.529, 0.4404, 0.6951], ["Cl", "1a", 0.6758, 0.0444, 0.1815], ["Cl", "1a", 0.9127, 0.0899, 0.6844]], "relaxed_in": "r²SCAN+rVV10", "before_relaxation": {"source": "a calculated one from the Alexandria database", "space_group": "P1", "cell": {"a": 6.728, "b": 6.807, "c": 7.004, "alpha": 114.52, "beta": 90.31, "gamma": 114.06}, "sites": [["Ag", "1a", 0, 0, 0], ["Ag", "1a", 0.4908, 0.9832, 0.5181], ["Sr", "1a", 0.7859, 0.5518, 0.3847], ["Cu", "1a", 0.306, 0.5814, 0.9048], ["Cl", "1a", 0.0916, 0.7393, 0.133], ["Cl", "1a", 0.213, 0.715, 0.6758], ["Cl", "1a", 0.3652, 0.4366, 0.1365], ["Cl", "1a", 0.5063, 0.4169, 0.6768], ["Cl", "1a", 0.6768, 0.0472, 0.1898], ["Cl", "1a", 0.8815, 0.042, 0.6725]]}}, "notes_on_the_results": {"notes": ["DFT reaches this structure both by itself and after a learned potential has taken the relaxation's first steps. No distortion of lower symmetry was looked for, except any that an order of spins or orbitals brings, so the crystal may be unstable against one.", "Through its 6 Cl, Ag1 shares a face with 1 Sr, edges with 3 Cu, and corners with 6 Ag (Ag–Cl–Ag 113 to 136°) and 3 Sr. Through its 6 Cl, Ag2 shares a face with 1 Cu, edges with 3 Sr, and corners with 6 Ag (Ag–Cl–Ag 113 to 136°) and 3 Cu. Through its 6 Cl, Sr shares a face with 1 Ag, edges with 3 Ag, and corners with 3 Ag and 6 Cu. Through its 6 Cl, Cu shares a face with 1 Ag, edges with 3 Ag, and corners with 3 Ag and 6 Sr.", "The formation energy is relative to fcc Ag, fcc Sr (ferromagnetic in r²SCAN+rVV10, unlike the real metal; the moments lower that metal by about 8 meV per Sr atom), fcc Cu and Cl₂ molecules.", "The SrCl₂ in the mixture lies 9 meV per atom below a measured form, which is in space group Fm-3m (COD 1541509)."], "on_the_method": {"known_error": "On compounds with a large volume per atom in our tests, it missed measured formation enthalpies by 0.06 eV per atom and volumes by 1.7% on average. Its competing phases and elements may have used any of our builds. Put on one zero, their energies agreed within 0.13 meV per atom in nine of ten, but about one magnetic run in fifty ended in another state."}}, "run_times": {"relaxation_and_ground_state": ["The learned potential PET-MAD, first guess at the structure, which DFT may not use (10 atoms): 12 s on 4 vCPUs (AMD EPYC).", "r²SCAN+rVV10 single point, 17 runs (spin-polarised): from 9 s (10 atoms, 80 k-points, light settings) to 2.3 min (20 atoms, 90 k-points) on 16 vCPUs, summing to 9.0 min.", "r²SCAN+rVV10 single point, 2 runs (10 atoms): 10 s (80 k-points, light settings) and 14 s (36 k-points, spin-polarised) on 4 vCPUs (AMD EPYC).", "r²SCAN+rVV10 relaxation, 2 runs (10 atoms, spin-polarised): 8 s (36 k-points, 5 steps) and 23 s (80 k-points, 7 steps) on 16 vCPUs (AMD EPYC).", "r²SCAN+rVV10 single point with band energies, 2 runs (20 atoms, 90 k-points, spin-polarised): 50 s (bands at 69 k-points) and 72 s (bands at 134 k-points) on 16 vCPUs (AMD EPYC).", "Together these used 3.1 vCPU-hours."]}}